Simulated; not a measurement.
{"formula": "LaCo3P2", "space_group": "C2/m", "property": "magnetic ground state among collinear orders", "method": {"name": "r²SCAN", "program": "dft", "known_error": "On metals of V to Ni other than oxides and halides in our tests, it told rightly whether a magnet has a net moment or is an antiferromagnet in 82 of 96, made strong magnets' net moments 14% too large on average, and gave moments to 13 of 22 that have no magnetic order. Its competing phases and elements may have used any of our builds. Put on one zero, their energies agreed within 0.13 meV per atom in nine of ten, but about one magnetic run in fifty ended in another state."}, "notes": ["The moments are spins alone, and a site's is that within a sphere whose radius is about 0.4 of its atom's shortest bond.", "A label such as Co1 counts that element's sites, in the structure's order.", "Moments that are too large can reverse the polarisation's sign, as they do in iron.", "r²SCAN puts the magnetic metals Cr, Fe and Co too low in energy beside many of their compounds, so one that has been made can seem unstable, most of all where that element is among its competing phases.", "In our tests r²SCAN made most magnetic metals' net moments too large, a few by over half. A weak moment can be several times too large, and even a large one may not be real."], "caution": "Some of these results are doubtful; see the notes after them.", "values": {"magnetic_order": "ferrimagnetic", "kind_of_order_is_decided_in_this_method": true, "net_moment_μB_per_formula_unit": 0.24, "magnetisation_T": 0.032, "site_moments_μB": {"Co1": 0.78, "Co2": -0.58, "Co3": -0.63, "Co4": 1.48, "Co5": -0.38}, "spin_polarisation_at_fermi_level_percent": -15, "list_of_orders": [{"order": "the ground state's order (spins opposed in none of the Co4–Co4 pairs at 2.55 Å, all of the Co1–Co2 pairs at 2.61 Å, none of the Co3–Co3 pairs at 2.63 Å and all of the Co3–Co4 pairs at 4.11 Å)", "energy_meV_per_magnetic_atom": 0}, {"order": "spins opposed in none of the Co4–Co4 pairs at 2.55 Å, all of the Co1–Co2 pairs at 2.61 Å, all of the Co3–Co3 pairs at 2.63 Å and all of the Co3–Co4 pairs at 4.11 Å", "energy_meV_per_magnetic_atom": 6.7}, {"order": "spins opposed in none of the Co4–Co4 pairs at 2.55 Å, all of the Co1–Co2 pairs at 2.61 Å and none of the Co3–Co4 pairs at 4.11 Å (0.3 to 1.4 μB on only 6/7 of the Co)", "energy_meV_per_magnetic_atom": 17.8}]}, "structure": {"cell": {"a": 15.381, "b": 3.702, "c": 9.373, "beta": 103.2}, "sites": [["La", "2a", 0, 0, 0], ["La", "4i", 0.1483, 0, 0.7019], ["Co", "2d", 0, 0.5, 0.5], ["Co", "4i", 0.0589, 0, 0.3496], ["Co", "4i", 0.221, 0, 0.4007], ["Co", "4i", 0.3086, 0, 0.0178], ["Co", "4i", 0.3643, 0, 0.779], ["P", "4i", 0.1992, 0, 0.1477], ["P", "4i", 0.3551, 0, 0.5443], ["P", "4i", 0.4917, 0, 0.2484]], "relaxed_in": "r²SCAN", "starting_structure": "a calculated one from the Alexandria database"}, "ground_state": {"method": "r²SCAN", "program": "dft", "energy_above_hull_meV_per_atom": 88}, "notes_on_the_results": {"notes": ["By their coarse meshes of k-points, the list's energies can be several meV off.", "The polarisation is averaged over about 0.1 eV, and is negative since it favours the minority spin.", "Another structure of this formula, one built by analogy with a form of PrCo₃P₂, in space group Pmmn, lies 15 meV per atom below the crystal.", "Spins are parallel out to 2.55 Å, and opposed in all of the Co1–Co2 pairs at 2.61 Å and in none of the Co3–Co3 pairs at 2.63 Å. That leaves out the Co atoms with smaller moments.", "This is the lowest state found from 74 collinear starts. The list's distances and energies, per magnetic atom, are from rougher runs with fewer k-points, on the structure relaxed from parallel spins. Some spins of a parallel start turned over by themselves, so there is no relaxed parallel state to compare with. The list leaves out further states, from +17.8 up. The atoms that count as magnetic here are 7/9 of the Co."]}}